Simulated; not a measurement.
{"fragment": "SiHN(CH3)2", "formula": "SiC2H7N", "face": "tetragonal WSi₂(112)", "about": "Part of a network of reactions for the thermal atomic layer deposition of WSi2 on itself. The slab was cut from the crystal at rev-vdW-DF2's lattice (a = 3.226, c = 7.858 Å), and is 8.4 Å thick, with its lowest 57% of atoms held and Si outermost. In rev-vdW-DF2 it had the lowest surface energy of 19 endings of 9 low-index faces that aren't polar, each in its smallest cell, at chemical potentials midway between those of the film's equilibria with its two neighbouring solids. In rev-vdW-DF2's tests of this slab with Cl, CO and an adatom, a finer k-mesh than the energies' moved an energy of adsorption by up to 0.005 eV (0.3%), a wider cell (where the site was the same) by 0.04 eV (2.4%), and more held layers by 0.09 eV (5.5%), where the percentages are of those energies' mean size. Its outer atoms shift off their symmetric places, in patterns that lie within 0.02 eV a cell of one another. The film is taken to be this form of the crystal, though it may grow in another, or be amorphous.", "method": "Plane-wave PAW DFT. rev-vdW-DF2 made the structures and vibrations, from starts that learned potentials proposed, and r²SCAN+rVV10, optB88-vdW and RPBE are single points on those structures. optB88-vdW is close kin to rev-vdW-DF2, so their agreement shows little, and RPBE has no dispersion, so it binds large fragments too weakly. A star marks what is adsorbed. Each fragment is alone in its cell on a clean face, where a film that grows is crowded and rough. Energies are electronic, with no zero-point energy unless they say so. The slab is W24Si60, with its lowest 48 atoms held, in a cell of 1.24 nm² by 25 Å, with a dipole correction. Its k-mesh is 2×2 shifted for structures and 3×3 for energies, which are extrapolated from a Gaussian smearing of 0.2 eV. Each energy had a search for lower electronic states. rev-vdW-DF2's also tested for a magnet, and the other methods have spin only where it found one. Free molecules and solids were relaxed in rev-vdW-DF2 too, in cells and meshes of their own, and each method has one cutoff for them and the slab. Atoms count as bonded within 1.22 times the sum of their covalent radii plus 0.1 Å, and hollows of different stacking aren't told apart. Wavenumbers are with the slab held still, so by the reduced mass the stretch of a bond to one of its atoms is too low, by up to about half where that atom is much the lighter.", "search": "The learned potential PET-MAD relaxed 112 starts, which were made by docking it at random sites. It then tried 64 changes to the lowest. Another learned potential relaxed 144 more starts. DFT relaxed 5 of the proposed structures.", "known_errors": ["Against 9 binding energies of H, O and small molecules on Ru, Rh and Ir, derived from measurements, the mean absolute error was 0.33 eV (29% of the mean size) in rev-vdW-DF2, 0.49 (43%) in r²SCAN+rVV10, 0.33 (29%) in optB88-vdW and 0.29 (25%) in RPBE. In rev-vdW-DF2, all of them were too strong. RPBE's error is mostly that of NH₃ and two alkanes, which it binds too weakly or not at all. In rev-vdW-DF2, 7 differences between them of over 0.2 eV (0.61 on average) were 25% off, and 100% had the right sign. So rev-vdW-DF2 missed our pass mark (0.2 eV and 25%, with differences under 50% off and 85% right in sign). Trends between faces are barely tested. No measured case had a halogen, a precursor or a large ligand, or was on Mo or a compound.", "A random 75 early fragments were searched again, about three times as hard and from another seed. In rev-vdW-DF2 that found a state over 0.1 eV lower (3% of a mean formation energy) in 6 of them, by at most 0.8 eV. The larger ones among them had had about 50 to 65 starts on PET-MAD, where later ones have 112."], "first_starts_that_became_something_else_on_PET-MAD": {"SiN(CH3)2* + H*": 2}, "formation_energy_eV": {"reaction": "2 CH4(g) + NH3(g) + SiH4(g) → SiHN(CH3)2* + 4 H2(g)", "rev-vdW-DF2": 0.27, "r²SCAN+rVV10": 0.35, "optB88-vdW": 0.4, "RPBE": 1.7, "range": "1.43 eV, 210% of their mean size (0.13 eV without RPBE)", "signs": "agree"}, "in_rev-vdW-DF2": {"bonded": "N to 1 Si; Si to 4 Si and 1 W", "bonds_to_the_slab_Å": {"N5–Si(s)": [1.87], "Si10–Si(s)": [2.5, 2.53, 2.53, 2.74], "Si10–W(s)": [2.65]}, "own_bonds_Å": {"C1–N5": 1.48, "N5–C6": 1.48, "N5–Si10": 2.04, "Si10–H11": 1.5}, "bader_charge_e": -0.42, "bader_charges_e": {"C1": 0.28, "N5": -1.49, "C6": 0.29, "Si10": 0.97}, "work_function_eV": {"clean": 4.63, "with_it": 3.88}, "d_band_centre_of_the_bonded_atoms_when_clean_eV": -0.31, "largest_move_of_a_slab_atom_Å": 0.81, "poses_and_their_eV_above_it_on_the_structures_mesh": [["N to 1 Si; Si to 4 Si and 1 W", 0.0], ["N to 1 Si; Si to 3 Si and 1 W", 0.08], ["N to 1 Si; Si to 2 Si and 1 W", 0.12], ["Si to 1 Si and 1 W", 0.37]], "structure_Å": "C1 0.00 0.00 2.55; H2 -0.94 0.40 2.97; H3 0.49 0.78 1.96; H4 0.67 -0.30 3.38; N5 -0.28 -1.18 1.70; C6 -0.90 -2.25 2.51; H7 -1.84 -1.88 2.97; H8 -1.14 -3.11 1.88; H9 -0.21 -2.55 3.31; Si10 1.35 -1.67 0.59; H11 2.23 -1.94 1.77; Si(s) -0.92 -0.79 -0.01; Si(s) 1.93 -2.12 -1.84; W(s) 1.11 0.30 -1.17; Si(s) 0.25 -3.68 -0.47; Si(s) 3.56 -0.48 -0.50"}, "notes_on_the_results": {"doubts": ["It moves an atom of the slab by 0.81 Å, so it doesn't simply lie on the face as that was cut."]}, "run_times": ["a search for a fragment's poses with the learned potential PET-MAD (95 atoms): 656 s on 16 vCPUs (Intel Xeon).", "relaxations with a learned potential, and not DFT (95 atoms): 27 s on one shared H100.", "rev-vdW-DF2 relaxation of a slab, 6 runs (84 to 95 atoms): 26 to 409 s each on 16 vCPUs (AMD EPYC, Intel Xeon).", "rev-vdW-DF2 single point on a slab, with a search for lower electronic states, 4 runs (84 to 95 atoms): 16 to 1,008 s each on 16 vCPUs (AMD EPYC, Intel Xeon).", "r²SCAN+rVV10 single point on a slab, with a search for lower electronic states, 2 runs (84 to 95 atoms): 82 to 426 s each on 16 vCPUs (AMD EPYC, Intel Xeon).", "optB88-vdW single point on a slab, with a search for lower electronic states, 2 runs (84 to 95 atoms): 29 to 39 s each on 16 vCPUs (AMD EPYC).", "RPBE single point on a slab, with a search for lower electronic states, 2 runs (84 to 95 atoms): 19 to 47 s each on 16 vCPUs (AMD EPYC).", "rev-vdW-DF2 force constants of an adsorbate by finite differences in the DFT code, 2 runs (95 atoms): 426 to 440 s each on 16 vCPUs (AMD EPYC)."]}